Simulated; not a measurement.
{"formula": "KAgHfTe2Se", "space_group": "P2_1/m", "property": "point defect", "of": {"defect": "Ni on Hf's site"}, "method": {"name": "HSE06 supercell at one k-point, with the atoms held where r²SCAN+rVV10 left them after a search in PBEsol, and corrected for its size", "program": "VASP 6.6.1, with our DFT code for the band gap and the permittivities, our DFT code for the step to the valence-band top, and pydefect 0.10.1 for the correction", "known_error": "Twelve levels of V to Ni in five semiconductors, none an oxide or halide, lay 0.2 eV too near the valence band on average and up to 0.75. Any check of this hybrid's levels against measurement, here or in the notes, used r²SCAN's step from the supercell's highest filled level to the valence-band top. None was repeated with the hybrid's own step, which is used here. That step is calculated in our DFT code, and is taken to be the same in VASP."}, "notes": ["Where Ni has a partly filled d or f shell, its levels are less sure, since its structures and spins come from semilocal functionals, and a hybrid too can misplace such a shell.", "Only the nearest neighbours are listed, so longer bonds may be left out.", "The remaining notes are on the crystal's structure and ground state.", "r²SCAN+rVV10 puts Cu's and Ag's filled d levels too high, so such a compound's gap is typically 0.6 to 1.1 eV too narrow, and can close."], "caution": "Some of these results are doubtful; see the notes after them.", "values": {"host_band_gap_eV": 0.62, "stable_charges": [0, -1, -2], "further_charges_may_be_stable": true, "transition_levels": [{"charges": "0/-1", "above_valence_band_eV": null, "below_conduction_band_eV": null}, {"charges": "-1/-2", "above_valence_band_eV": 0.18, "below_conduction_band_eV": 0.44}]}, "structure": {"cell": {"a": 8.557, "b": 4.096, "c": 10.297, "beta": 109.94}, "sites": [["K", "2e", 0.2404, 0.25, 0.2254], ["Ag", "2e", 0.4261, 0.25, 0.8989], ["Hf", "2e", 0.8219, 0.25, 0.3454], ["Te", "2e", 0.4067, 0.25, 0.6268], ["Te", "2e", 0.7803, 0.25, 0.0597], ["Se", "2e", 0.9594, 0.25, 0.627]], "relaxed_in": "r²SCAN+rVV10", "starting_structure": "a calculated one from the Open Quantum Materials Database"}, "ground_state": {"method": "r²SCAN+rVV10", "program": "our DFT code", "energy_above_hull_meV_per_atom": 0, "magnetic_order": "none"}, "notes_on_the_results": {"notes": ["Charges from +2 to −4 were calculated, in a supercell of 48 atoms whose images lie 10.9 Å apart. There, at one mean-value k-point, away from Γ, VASP relaxed 35 defect structures with PBEsol, and then, with r²SCAN+rVV10, the best at each charge that the defect held. A relaxation stops, often at its first step in the second functional, once it is predicted to gain under 4 meV more in the first or 8 meV in the second, and that gain is counted. One that runs out of steps may have up to 50 meV left. The size correction (after Kumagai and Oba) uses a static permittivity of 9 to 25 by axis, from our DFT code's perturbation theory with r²SCAN. That functional gives this crystal a direct gap of only 0.35 eV, so the permittivity is a rough one, from a coarse k-mesh that avoids the points of high symmetry.", "VASP then ran HSE06 on five of the defect's structures and on the perfect cell, with the atoms held. Those are the states that were stable in r²SCAN or might become so, with any other spin that lay lowest in PBEsol but that neither of the two could hold, and the hybrid hasn't tested any other charge. The valence-band top is the perfect cell's highest level, moved by HSE06's own step from its k-point to the true top, and the gap of 0.6 eV is HSE06's by our DFT code. These values leave out spin–orbit coupling, which narrows the ground state's gap by 0.04 eV. The step from the perfect cell's highest filled level to the valence-band top is 0.55 eV, by two HSE06 runs in our DFT code on r²SCAN+rVV10's structures: the perfect supercell at its one k-point, and the crystal's own cell on a k-mesh. Having only one k-point shifts that level, usually downwards through the exact exchange, and counting the step from it cancels that error.", "As the Fermi level rises through the gap, the defect's charge goes from 0 to −1, then −2. (0/−1) isn't settled: at a charge of 0, a further hole may well be held like the one before it, but this method can't show by how much. (−1/−2) lies 0.18 eV above the valence-band top and 0.44 eV below the conduction-band bottom. It isn't known whether the defect can turn positive.", "Counting from the valence-band top, the study from r²SCAN+rVV10's energies, in the same gap, has (0/−1) not settled; (−1/−2) at 0.28 eV.", "At a charge of −2, with two unpaired electrons and 82% of the atoms' spin on one Ni, it has 3 Se at 2.52 to 2.81 Å and 3 Te at 2.77 to 2.88 Å, where Hf had 3 Se at 2.73 Å and 3 Te at 2.84 to 2.91 Å. At a charge of −1, with three unpaired electrons and 59% of the atoms' spin on one Ni, it has 3 Se at 2.53 to 2.74 Å and 3 Te at 2.73 to 2.87 Å, where Hf had 3 Se at 2.73 Å and 3 Te at 2.84 to 2.91 Å.", "These further numbers aren't settled. By HSE06's own states, at 0, −1, −2 and −3, (0/−1) lies 0.39 eV inside the valence band."]}, "run_times": {"this_property": ["Our DFT code, r²SCAN single point, 2 runs (12 atoms): 18 s (32 k-points) and 43 s (120 k-points) on 4 vCPUs (Intel Xeon).", "Our DFT code, r²SCAN single point with band energies, 2 runs (12 atoms, 72 k-points): 15 s (bands at 120 k-points) and 21 s (bands at 37 k-points) on 16 vCPUs.", "Our DFT code, r²SCAN single point with band energies (12 atoms, 70 k-points, bands at 4 k-points): 27 s on 4 vCPUs (Intel Xeon).", "Our DFT code, HSE06 single point with band energies, 2 runs (12 atoms, 48 k-points): 6.0 min (bands at 3 k-points) and 6.5 min (bands at 5 k-points) on 16 vCPUs (Intel Xeon).", "Our DFT code, HSE06 single point (12 atoms, 48 k-points): 2.9 min on 16 vCPUs (Intel Xeon).", "Our DFT code, r²SCAN DFPT permittivity and Born charges with their ground state (12 atoms, 30 k-points): 5.8 min on 16 vCPUs (Intel Xeon).", "Our DFT code, r²SCAN DFPT Γ-point phonons with their ground state (12 atoms, 30 k-points): 23 min on 16 vCPUs (Intel Xeon).", "pydefect, finite-size charge corrections, 40 runs: 2 to 4 s each on 4 vCPUs, summing to 99 s.", "Our DFT code, HSE06 single point of the perfect supercell for the step to the valence-band top (48 atoms, 1 k-point): 17 s on 16 vCPUs (Intel Xeon).", "Our DFT code, HSE06 single point with band edges for the step to the valence-band top (12 atoms, 54 k-points): 37 s on 16 vCPUs (Intel Xeon).", "Its runs, timed or not, include those on the perfect crystal, and the semilocal search for the defect's structures."]}}